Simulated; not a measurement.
{"formula": "AlPO4", "space_group": "P6_3mc", "property": "relaxed structure and formation energy", "method": {"name": "r²SCAN", "program": "dft", "known_error": "On oxides and halides in our tests, it missed measured formation enthalpies by 0.07 eV per atom and volumes by 1% on average. Its competing phases and elements may have used any of our builds. Put on one zero, their energies agreed within 0.13 meV per atom in nine of ten, but about one magnetic run in fifty ended in another state."}, "notes": ["A learned potential took the relaxation's first steps, and DFT finished it. No distortion of lower symmetry was looked for, except any that an order of spins or orbitals brings, so the crystal may be unstable against one.", "The hull is built from a list of measured and predicted phases of these elements, in the same method. Most of those were relaxed by a learned potential and then loosely by DFT, which in a few left the potential's cell as it was.", "A label such as O1 counts that element's sites, in the structure's order.", "The formation energy is relative to fcc Al, black P (measured enthalpies usually start from red P or else from white P, which lies higher) and O₂ molecules.", "The gap in r²SCAN is typically 20 to 30% too narrow, by our tests."], "structure": {"cell": {"a": 5.299, "c": 8.641}, "sites": [["Al", "2b", "1/3", "2/3", 0], ["P", "2b", "1/3", "2/3", 0.3753], ["O", "2b", "1/3", "2/3", 0.1996], ["O", "6c", 0.4893, 0.5107, 0.4339]], "relaxed_in": "r²SCAN", "before_relaxation": {"source": "a calculated one from the Materials Project", "space_group": "P6_3mc", "cell": {"a": 5.286, "c": 8.629}, "sites": [["Al", "2b", "1/3", "2/3", 0], ["P", "2b", "1/3", "2/3", 0.375], ["O", "2b", "1/3", "2/3", 0.1996], ["O", "6c", 0.4893, 0.5107, 0.4335]]}}, "values": {"formation_energy_eV_per_atom": -2.836, "energy_above_hull_meV_per_atom": 25, "cohesive_energy_eV_per_atom": 5.89, "band_gap_eV": 6.05, "gap_is_direct": true, "least_direct_gap_eV": 6.05, "density_g_per_cm3": 1.93, "volume_Å3_per_atom": 17.51, "magnetic_order": "none", "dimensions_of_bonding": 3, "is_polar": true, "nearest_neighbours_Å": {"P–O": 1.52, "Al–O": 1.72}, "neighbours": {"Al": "4 O at 1.72 Å [AlO₄ tetrahedron]", "P": "4 O at 1.52 Å", "O1": "1 P at 1.52 Å and 1 Al at 1.72 Å (P–O–Al 180°)", "O2": "1 P at 1.52 Å and 1 Al at 1.72 Å (P–O–Al 180°)"}, "lowest_mixture_of_other_formulas": [{"formula": "AlP3O9", "space_group": "P2_1/c", "share_of_atoms": 0.542, "formation_energy_eV_per_atom": -2.554, "structure_is_from": "the Materials Project"}, {"formula": "Al3O3(PO4)", "space_group": "R3m", "share_of_atoms": 0.458, "formation_energy_eV_per_atom": -3.046, "structure_is_by_analogy": true}], "energy_above_that_mixture_meV_per_atom": -56}, "measured": ["Measured on AlPO4 (phase not stated): density 2566 kg/m³ (298 K).", "Measured on AlPO4 (P3121): density 2.57 g/cm³ (printed as specific gravity).", "Measured on AlPO4 (berlinite, P3121): density 2.64 g/cm³ (natural crystal).", "Measured on AlPO4 (phase not stated): formation enthalpy -1733.8 kJ/mol (single crystal, 298 K).", "Measured on AlPO4 (phase not stated): formation enthalpy -1733.8 kJ/mol, or -2.9949 eV/atom (single crystal, 298 K).", "Measured on AlPO4 (berlinite, P3121): formation enthalpy -1692 kJ/mol (298 K).", "Measured on AlPO4 (phase not stated): optical gap 8.1 eV.", "Measured on AlPO4 (P3121): volume 12.89 Å³/atom (diffraction).", "Measured on AlPO4 (P3221): volume 12.88 Å³/atom (298 K, diffraction).", "Measured on AlPO4 (P3121): volume 12.86 Å³/atom (diffraction)."], "notes_on_the_results": {"notes": ["Through its 4 O, Al shares corners with 4 P. Through its 4 O, P shares corners with 4 Al.", "The crystal lies 25 meV per atom above another structure of this formula, a measured one (COD 9010367) in space group P3_121. That structure has a formation energy of −2.860 eV per atom and 12.9 Å³ per atom, and is listed with 18 atoms in its primitive cell. On its own mesh of k-points, that structure's gap is 6.5 eV in r²SCAN.", "No moments survive from a start with parallel spins.", "The band gap is direct, at Γ."]}, "run_times": {"relaxation_and_ground_state": ["The learned potential PET-MAD, first guess at the structure, which DFT may not use (12 atoms): 16 s on 4 vCPUs (Intel Xeon).", "r²SCAN single point, 2 runs (12 atoms): 5 s (75 k-points, spin-polarised) and 8 s (245 k-points) on 4 vCPUs (AMD EPYC).", "r²SCAN relaxation (12 atoms, 75 k-points, 4 steps): 11 s on 4 vCPUs (AMD EPYC).", "r²SCAN single point with band energies, 2 runs (12 atoms, 75 k-points): 8 s (bands at 8 k-points) and 13 s (bands at 48 k-points) on 4 vCPUs (AMD EPYC).", "Together these used 4.1 vCPU-minutes."]}}